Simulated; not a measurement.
{"formula": "SrPb3", "space_group": "Pm-3m", "property": "electron–phonon coupling and superconductivity", "method": {"name": "An attempt at harmonic phonons and their coupling to the electrons by linear response in PBEsol, with spin–orbit coupling", "program": "dft", "known_error": "In our tests on 11 heavy superconductors it gave 0.4 to 3.4 times the measured transition temperatures, and typically 0.8 times."}, "notes": ["The second relaxation has no spin–orbit coupling.", "It's in PBEsol since we don't run r²SCAN's linear response with spin–orbit coupling.", "The remaining notes are on the crystal's structure and ground state.", "A real form can lie above another if it is made at high pressure or temperature. DFT can also misrank two forms, as r²SCAN puts rutile above anatase, and hcp Co above bcc."], "caution": "The crystal's structure or ground state is in some doubt; see the notes after the results.", "structure": {"cell": {"a": 5.005}, "sites": [["Sr", "1a", 0, 0, 0], ["Pb", "3c", 0, 0.5, 0.5]], "relaxed_in": "r²SCAN", "starting_structure": "a measured one from the Crystallography Open Database"}, "values": {"electron_phonon_coupling_lambda": null, "superconducting_temperature_K": null}, "measured": ["The measured electron–phonon coupling is 0.62, by McMillan's formula from the critical temperature, on a polycrystal (Kong et al., arXiv:1805.09835, 2018).", "The measured superconducting critical temperature is 2 K, by heat capacity, on a polycrystal (Kong et al., arXiv:1805.09835, 2018).", "The coupling isn't measured directly. It is fitted to a tunnelling spectrum, or worked out from the critical temperature with an assumed Coulomb repulsion."], "ground_state": {"method": "r²SCAN", "program": "dft", "energy_above_hull_meV_per_atom": 8, "magnetic_order": "none"}, "notes_on_the_results": {"notes": ["No value is given. In PBEsol it has an imaginary harmonic phonon, of 2.5i meV at Γ. The crystal may distort, or be held by its atoms' own motion, or the functional may be wrong. A mode this small can also come from too few k-points. Over the three modes of that frequency, Pb has 82% of the atoms' mean square displacement and Sr 18%. Of the mean square motion between Pb and its nearest neighbours (Sr and Pb), 38% is along the bonds and the rest across them. For the linear response, the crystal was first relaxed again in PBEsol, where its volume is 3.8% smaller.", "The remaining notes are on the crystal's structure and ground state.", "The crystal's relaxation began in space group P4/mmm with 4 atoms in the primitive cell, and ended within 0.03 Å of the higher symmetry of space group Pm-3m.", "The crystal lies 8 meV per atom above another structure of this formula, one built by analogy with a form of SrPb₃, in space group R3m.", "Spin–orbit coupling takes the ground state's density of states at the Fermi level from 0.25 to 0.42 per eV per atom."]}, "run_times": {"this_property": ["PBEsol single point (4 atoms, 5×5×5 k-mesh): 2 s on 4 vCPUs (AMD EPYC 9R45).", "PBEsol relaxation, 2 runs (4 atoms): 5 s (500 k-points, 5 steps) and 8 s (2,048 k-points, 4 steps) on 4 vCPUs.", "PBEsol+SOC DFPT electron–phonon coupling with its ground state, Boltzmann resistivity and Eliashberg equations, stopped early after an imaginary phonon (4 atoms, 9×9×9 k-mesh, 3×3×3 q-mesh): 3.6 min on 60 vCPUs (Intel Xeon).", "Together these used 3.6 vCPU-hours."]}}